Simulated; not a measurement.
{"formula": "Y(SeO4)F", "space_group": "C2/m", "property": "electronic permittivity and Born charges", "method": {"name": "HSE06 perturbation theory, with the ions held, on the structure from r²SCAN", "program": "dft", "known_error": "In our tests of HSE06 on 19 crystals without moments, the electronic permittivity was typically 2% from the measured one, and at worst 35% too low."}, "notes": ["The indices and the reflectance, at normal incidence, hold well below the gap and above the vibrations, and the polarisability is by Clausius and Mossotti's relation. A single permittivity is a mean over directions, and the single index and the reflectance follow from the mean electronic permittivity. The principal indices are listed lowest first, and the birefringence is their spread.", "Tensors have x along a and y in the plane of a and b, and a Born tensor is that of the atom at its site's listed position, with a row for each direction of the field. An element's sites are numbered in the structure's order.", "The structure's stability wasn't tested in HSE06.", "The remaining notes are on the crystal's structure and ground state.", "The gap in r²SCAN is typically 20 to 30% too narrow, by our tests."], "values": {"electronic_permittivity": 2.7, "refractive_index": 1.64, "principal_refractive_indices": [1.616, 1.645, 1.665], "birefringence": 0.049, "reflectance_below_the_gap": 0.059, "electronic_polarisability_Å3_per_formula_unit": 8.89, "electronic_permittivity_tensor": [[2.72, 0, -0.03], [0, 2.61, 0], [-0.03, 0, 2.75]], "born_charges_e": [{"site": "Y", "mean": 4.07, "tensor": [[4.26, 0, 0.41], [0, 3.95, 0], [-0.05, 0, 4.01]]}, {"site": "Se", "mean": 3.64, "tensor": [[3.64, 0, -0.41], [0, 3.42, 0], [0.07, 0, 3.86]]}, {"site": "O1", "mean": -1.49, "tensor": [[-0.9, 0, -0.02], [0, -0.91, 0], [-0.16, 0, -2.64]]}, {"site": "O2", "mean": -1.53, "tensor": [[-2.62, 0, -0.37], [0, -0.84, 0], [-0.25, 0, -1.12]]}, {"site": "O3", "mean": -1.71, "tensor": [[-1.26, 0.37, 0.39], [0.37, -2.42, -0.43], [0.4, -0.33, -1.46]]}, {"site": "F", "mean": -1.27, "tensor": [[-1.86, 0, -0.38], [0, -0.78, 0], [-0.4, 0, -1.18]]}]}, "structure": {"cell": {"a": 9.065, "b": 7.114, "c": 6.657, "beta": 106.1}, "sites": [["Y", "4i", 0.2053, 0, 0.1199], ["Se", "4i", 0.35, 0, 0.7188], ["O", "4i", 0.2392, 0, 0.4824], ["O", "4i", 0.469, 0, 0.2686], ["O", "8j", 0.1922, 0.3228, 0.1438], ["F", "4i", 0.0226, 0, 0.8258]], "relaxed_in": "r²SCAN", "starting_structure": "a calculated one from the Alexandria database"}, "ground_state": {"method": "r²SCAN", "program": "dft", "energy_above_hull_meV_per_atom": 0, "magnetic_order": "none"}, "run_times": {"this_property": ["HSE06 single point (14 atoms, 12 k-points): 9 s on 16 vCPUs (AMD EPYC).", "HSE06 DFPT permittivity and Born charges with their ground state (14 atoms, 12 k-points, further k-points of its own for the field's response): 50 s on 16 vCPUs (AMD EPYC).", "Together these used 16 vCPU-minutes."]}}